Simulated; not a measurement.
{"formula": "Sr3W2O9", "space_group": "C2/c", "property": "a calculation that gave no result", "of": {"calculation": "a search for hops in a learned potential", "settings": {"ion": "O", "by": "interstitial"}}, "method": {"name": "a search for hops in a learned potential, for the crystal as relaxed in r²SCAN", "program": "UPET 0.3.1, and the DFT code"}, "notes": ["The remaining notes are on the crystal's structure and ground state.", "The measured crystal that matches it was made under high pressure, and may be only metastable at normal pressure.", "In a wide-gap oxide of Ti, V, Nb, Ta, Mo or W, the gap in r²SCAN is typically 0 to 15% below the measured edge of absorption, by our tests."], "structure": {"cell": {"a": 9.666, "b": 5.585, "c": 13.778, "beta": 103.15}, "sites": [["Sr", "4e", 0, 0.2405, 0.25], ["Sr", "8f", 0.1036, 0.2517, 0.5629], ["W", "8f", 0.1988, 0.259, 0.844], ["O", "4e", 0, 0.7472, 0.25], ["O", "8f", 0.1163, 0.2061, 0.0906], ["O", "8f", 0.1202, 0.4829, 0.9124], ["O", "8f", 0.158, 0.0075, 0.4061], ["O", "8f", 0.2441, 0.4295, 0.2614]], "relaxed_in": "r²SCAN", "starting_structure": "a measured one from the Crystallography Open Database"}, "ground_state": {"method": "r²SCAN", "program": "dft", "energy_above_hull_meV_per_atom": 17, "magnetic_order": "none"}, "notes_on_the_results": {"notes": ["No barrier is given for interstitial O, since the search in the learned potential failed to reach the saddle of a hop that may decide the barrier, and a second search, in PET-OMat, gave no sound path either. So DFT had no sound path to calculate. The search ran in the learned potential PET-MAD, in a supercell of 84 atoms that repeats every 9.7 Å, with the crystal's lattice held. The interstitial and its saddles were then relaxed again in a cell of 252 atoms (15.9 Å), whose energies are given. The potential has no notion of charge. The interstitial can rest in several forms. Form A is at (0.41, 0.17, 0.27), with 1 W at 2.00 Å and 1 O at 1.48 Å. Form B, which is as low, is at (0.15, 0.10, 0.73), with 1 W at 2.00 Å and 1 O at 1.48 Å. Form C, which is 0.03 eV higher, is a pair of O atoms 1.53 Å apart that share one O5 site. Form D, which is 0.06 eV higher, is spread out, with 3 O atoms off their sites in place of 2, whose sites span 2.81 Å. Form F, which is 0.04 eV higher, is a pair of O atoms 2.61 Å apart that share one O5 site. Form E is 0.06 eV higher, G is 0.53 eV higher and H is 0.58 eV higher. Energies are counted from the interstitial's lowest form. The interstitial's lowest hops are one from form A to form A, in which 2 atoms move together, by 1.12 and 1.12 Å, with its saddle at 0.07 eV; one from form F to form D, of 1.46 Å, at 0.80 eV in the smaller cell. A saddle that is given only for the smaller cell couldn't be followed into the larger. Of 80 candidate hops, 2 were followed to a saddle. Halfway along, and roughly relaxed by the potential in the smaller cell, 2 hops whose saddles weren't reached lie at 0.10 eV and 0.15 eV. The search broke down there, so that is no result. The search was then repeated with PET-OMat as the potential. As the potential relaxes them, without DFT, the hops that it followed to a saddle cross the crystal along b at 0.62 eV, which is at best an upper limit. That figure doesn't count as a value. Halfway along, and roughly relaxed by the potential in the smaller cell, 2 hops whose saddles weren't reached lie at 0.05 eV (though its saddle is probably over 0.28) and 0.11 eV (though its saddle is probably over 0.28). The search broke down there, so that is no result. Every barrier, place, length and energy here, but the perfect crystal's, comes from structures that the learned potential relaxed and DFT didn't. Fixed settings of the search for hops, unless a run says otherwise: BFGS relaxes the defect's forms to 0.015 eV/Å or for 150 steps, whichever comes first. Each hop is first relaxed halfway along, in up to 5 of the roomiest ways past the atoms in between. Only hops that may bear on a barrier, and a few more, get a band, by one of those ways. Another way gets one only if its middle lies below that band's top, so a lower way can be missed. A band starts with 5 to 9 images between its ends, and has springs of 1 eV/Å² and the improved tangent. FIRE moves it to 0.3 eV/Å or for 25 steps, and then, with its top image climbing and looser limits for the others, to 0.04 eV/Å or for 80 steps. A band that passes a resting place is split there. A top image that hasn't settled is then moved on its own, by BFGS. A hop is given up if its ends relax to other places, if over 0.12 eV/Å is left on its top image, or if an atom jumps over 2.2 Å between images. In a larger cell BFGS relaxes each form and saddle to 0.01 eV/Å or for 110 steps, with a saddle kept from moving along its band. Any band still running 120 minutes into the search is stopped, and so is any relaxation at 180 minutes. Within one search, any second potential only recalculates the energies, with no atom moved, and its figures aren't given here."]}, "run_times": {"this_calculation": ["The learned potential PET-MAD, relaxations and nudged elastic bands for an interstitial's hops, then single points of the smaller cell in PET-OMat (85 atoms, at least 2 paths, minima and saddles relaxed again with 253 atoms): 71 min on 16 vCPUs (AMD EPYC).", "The learned potential PET-OMat, relaxations and nudged elastic bands for an interstitial's hops, then single points of the smaller cell in PET-MAD (85 atoms, at least 11 paths, minima and saddles relaxed again with 253 atoms): 2.1 h on 16 vCPUs (AMD EPYC).", "Together these used 52 vCPU-hours."]}}